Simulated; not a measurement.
{"formula": "Li3Mn2CrO6", "space_group": "C2/m", "property": "effective masses", "method": {"name": "r²SCAN+U without spin–orbit coupling or phonons, as the bare bands' conductivity masses, averaged over each edge's carriers at 300 K", "program": "The DFT code and BoltzTraP2 26.3.1"}, "notes": ["A carrier's mass is the harmonic mean over directions.", "The distance to the next band is the least at one k-point, among the states within 0.1 eV of the edge.", "The moments are held in their order, which a real crystal may have lost at 300 K. Another order, even of nearly the same energy, can halve or double a heavy mass.", "Values are capped at 50 mₑ. A heavier mass is only rough, and the interpolation's noise can make it far too light.", "These masses can depend strongly on the U, and with the same U two codes differed by a quarter in one of our tests. Real carriers in such a crystal may hop as small polarons, which are left out.", "The remaining notes are on the crystal's structure and ground state.", "In our tests on oxides, the gap in r²SCAN with a U missed measured ones by 0.5 eV on average, and was about as often too wide as too narrow.", "r²SCAN+U can choose the wrong magnetic order, or give one to a crystal that really has none."], "caution": "Some of these results are doubtful; see the notes after them.", "structure": {"cell": {"a": 12.454, "b": 3.001, "c": 5.956, "beta": 104.59}, "sites": [["Li", "2a", 0, 0, 0], ["Li", "4i", 0.3302, 0, 0.6602], ["Mn", "4i", 0.3305, 0, 0.1726], ["Cr", "2c", 0, 0, 0.5], ["O", "4i", 0.1625, 0, 0.5856], ["O", "4i", 0.1739, 0, 0.0781], ["O", "4i", 0.4904, 0, 0.2663]], "relaxed_in": "r²SCAN+U (U = 1.7 eV on Mn and 1 eV on Cr)", "starting_structure": "a calculated one from the Materials Project"}, "values": {"electron_mass_mₑ": 3.7, "electron_masses_by_direction_mₑ": {"along b": 2.0, "at 3° from a": 3.5, "at 3° from the normal to the ab plane": 27}, "electron_density_of_states_mass_mₑ": 4.3, "effective_density_of_conduction_states_at_300_K_per_cm3": 2.2e+20, "distance_to_the_next_conduction_band_of_its_spin_eV": 0.23, "hole_mass_mₑ": 2.1, "hole_masses_by_direction_mₑ": {"along b": 0.81, "along a": 6.4, "normal to the ab plane": "over 50"}, "hole_density_of_states_mass_mₑ": 3.7, "effective_density_of_valence_states_at_300_K_per_cm3": 1.8e+20, "distance_to_the_next_valence_band_of_its_spin_eV": 0.06}, "ground_state": {"method": "r²SCAN+U", "program": "dft", "energy_above_hull_meV_per_atom": 43, "magnetic_order": "antiferromagnetic"}, "notes_on_the_results": {"notes": ["Holes: 0.81 mₑ along b, 6.41 along a and 380 normal to the ab plane, with a harmonic mean of 2.14. Their density-of-states mass, with all bands and valleys, is 3.69 mₑ. At the edge's own wavevector, the next band of its spin lies 0.22 eV lower. Among the states within 0.1 eV of the edge, that vertical distance falls to about 0.06 eV.", "The gap of these bands, 0.92 eV, is well under HSE06's, 2.33, but HSE06 can overstate the gaps of such compounds, so either may be the nearer.", "The magnetic cell is twice as large as the crystal's primitive cell. That folds the bands, so the next band can be the same one, brought from another wavevector."], "on_the_method": {"known_error": "We have no test on magnets or on bands as narrow as its electrons', whose masses depend strongly on the functional and the U, and whose real carriers often hop as small polarons."}}, "run_times": {"this_property": ["r²SCAN+U single point with band energies, 6 runs (24 atoms, 192 k-points, spin-polarised): from 19 s (bands at 1 k-point) to 2.2 min (bands at 320 k-points) on 16 vCPUs, summing to 5.9 min.", "BoltzTraP2, band interpolation and Boltzmann transport (24 atoms, 8 bands, 346 irreducible k-points): 8 s on 4 vCPUs (AMD EPYC).", "Together these used 95 vCPU-minutes."]}}